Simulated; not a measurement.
{"formula": "La5PdTe2", "space_group": "Pbam", "property": "electric field gradients and quadrupole couplings", "method": {"name": "r²SCAN+rVV10", "program": "our DFT code", "known_error": "These runs use our DFT code's usual PAW data, as the ground state did."}, "notes": ["The gradients are for atoms at rest. Vzz is the tensor's principal value of largest size. A coupling is the size of eQVzz/h, for the isotope's tabulated quadrupole moment Q (Stone, IAEA, INDC(NDS)-0833, 2021). A site's number counts its element's sites in the structure's order.", "Spin–orbit coupling is left out, which can move the gradients at and beside Te. In our tests it moved some heavy elements' by next to nothing, and Bi's in Bi₂Se₃ by over half."], "caution": "Some of these results are doubtful; see the notes after them.", "values": {"sites": {"La1": {"Vzz_1e21_V_per_m2": 14.1, "asymmetry": 0.73, "Vzz_axis": "at 88° to its shortest bond (to Te)", "isotope": "139La", "quadrupole_coupling_size_MHz": 70.3, "highest_NQR_line_MHz": 14.2}, "La2": {"Vzz_1e21_V_per_m2": -3.1, "asymmetry": 0.05, "isotope": "139La", "quadrupole_coupling_size_MHz": 15.5, "highest_NQR_line_MHz": 3.31}, "La3": {"Vzz_1e21_V_per_m2": 6.83, "asymmetry": 0.63, "isotope": "139La", "quadrupole_coupling_size_MHz": 34.0, "highest_NQR_line_MHz": 6.98}, "Pd": {"Vzz_1e21_V_per_m2": 5.86, "asymmetry": 0.69, "isotope": "105Pd", "quadrupole_coupling_size_MHz": 93.5, "highest_NQR_line_MHz": 26.0}, "Te": {"Vzz_1e21_V_per_m2": 2.71, "asymmetry": 0.91}}}, "structure": {"cell": {"a": 8.333, "b": 12.893, "c": 4.634}, "sites": [["La", "2a", 0, 0, 0], ["La", "4g", 0.1332, 0.2951, 0], ["La", "4h", 0.204, 0.5631, 0.5], ["Pd", "2c", 0, 0.5, 0], ["Te", "4h", 0.0856, 0.8244, 0.5]], "relaxed_in": "r²SCAN+rVV10", "starting_structure": "a calculated one from the Alexandria database"}, "ground_state": {"method": "r²SCAN+rVV10", "program": "our DFT code", "energy_above_hull_meV_per_atom": 56, "magnetic_order": "antiferromagnetic", "kind_of_order_is_decided_in_this_method": false}, "notes_on_the_results": {"notes": ["The gradient at Pd is what is left of large parts that cancel. In our repeats of gradients over 0.3 × 10²¹ V/m² that passed our other checks, our DFT code's and VASP's sizes differed by over a quarter at 3 of 36 sites of Pd.", "At Pd and Te, a coarser mesh of k-points may change the gradient by up to a quarter, or by 0.04 × 10²¹ V/m² where it is small.", "The gradients are those of the magnetic state, whose order, uneven filling of the orbitals or slight distortion can give a site a gradient or an asymmetry that the structure's symmetry forbids. Where it makes a site's atoms differ, the largest is given. Vzz runs from −3.10 to −2.96 at La2 and from +6.46 to +6.83 at La3. An NQR line leaves out the hyperfine field of that order, which would split it.", "Where the asymmetry is near 1, Vzz's sign and axis say little.", "The remaining notes are on the crystal's structure and ground state.", "The magnetic order is undecided, since the lowest states are too close to rank with confidence. DFT often gives a metal weak moments that the real one lacks, so this one's may not be real."]}, "run_times": {"this_property": ["Our DFT code, r²SCAN+rVV10 single point with electric field gradients (32 atoms, 108 k-points, spin-polarised): 12 min on 16 vCPUs (Intel Xeon).", "Our DFT code, r²SCAN+rVV10 single point with electric field gradients on a coarser k-mesh as a check (32 atoms, 60 k-points, spin-polarised): 6.4 min on 16 vCPUs (Intel Xeon).", "Together these used 4.8 vCPU-hours."]}}